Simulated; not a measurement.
{"title": "an adsorbed WO₂ taking Cl from the terrace, and leaving as WO₂Cl, on W(110) with 6 Cl on the cell's terrace", "sort": "a metal adatom's uptake of a ligand, and its desorption", "process": "chemical etching, by neutral molecules or atoms in a vacuum, with no ions, light or solvent", "equation": "*WO₂ + *Cl → WO₂Cl(g)", "notation": "A star marks an atom or group that is bound to the metal, and (g) one molecule in the gas. The adatom is written with every ligand that touches it, whether or not that also touches the terrace.", "surface": "W(110), with one W adatom as *WO₂, and 6 further Cl on the terrace in each cell (5.3 per nm²). A learned potential relaxed 240 arrangements, and DFT 3 of the lowest that have just those ligands on the adatom, a further Cl near it and a whole terrace. The lowest that kept those ligands and the terrace in DFT is used, and another form may be lower.", "series": [{"series": "A metal's adatom takes a ligand from the terrace and desorbs (the element that it takes: Cl; the atoms of that element that it already has: 0; its other ligands, which are O atoms: 2; the atoms of that element on the cell's terrace: 6)", "what_changes": "the metal and its face", "here": "W on W(110)"}, {"series": "A metal's adatom takes a ligand from the terrace and desorbs (the metal and its face: W on W(110); the element that it takes: Cl; its other ligands, which are O atoms: 2; the atoms of that element on the cell's terrace: 6)", "what_changes": "the atoms of that element that it already has", "here": 0}, {"series": "A metal's adatom takes a ligand from the terrace and desorbs (the metal and its face: W on W(110); the element that it takes: Cl; the atoms of that element that it already has: 0; its other ligands, which are O atoms: 2)", "what_changes": "the atoms of that element on the cell's terrace", "here": 6}], "method": {"slab": "The slab was cut from the bulk crystal, with 4 atomic layers. The lowest 2 are held at the bulk's places. For this record DFT relaxed all but the 32 held atoms of the slab's 73 (W₆₅O₂Cl₆), in a periodic cell of 10.95 by 10.95 Å at 109° (1.13 nm²) that is 22.5 Å high.", "dft": "Plane-wave PAW DFT, with a cutoff of 540 eV (around which the plane waves fade out), a 3×3 mesh of k-points centred on Γ, Gaussian smearing of 0.2 eV and a dipole correction. Each gas is one molecule in a box, at the same cutoff. Structures were converged on r²SCAN+rVV10's own forces, to 0.03 eV/Å unless a doubt says otherwise, by our optimiser, in which a learned potential only chooses the next point. Each energy is then a single point with a search for lower electronic states, magnetic ones included. The values in rev-vdW-DF2 and RPBE are such single points on r²SCAN+rVV10's structures, and not those methods' own minima or saddles. RPBE has no dispersion term, so can put a state that dispersion binds, as it does a large adsorbed molecule, far too high.", "search": "Paths were searched with the potential PET-MAD (PET-MAD-S 1.6, learned from r²SCAN without spin), with D3(BJ) added. From 8 choices of reacting atoms it relaxed 402 poses with the bonds half made, tried to climb from 37 of them to saddles, and drove the bonds from 40 other starts, and found 56 paths, repeats included. The choices were of these sorts: with Cl pulled along the terrace; with Cl pulled off the terrace. 4 of the lowest paths were then tried in DFT. The record gives the lowest, preferring those without side reactions. Each saddle has a negative curvature in DFT, and was followed down on both sides. A lower path, or another reaction altogether, may exist. Beside those counts, a second search from 60 new starts, with another learned potential, offered DFT three further paths. The path that is given came from it. A further search with the first potential set a terrace's Cl down all around the group, and pulled it in from 8 places where it came to rest. That gave no path, or none that looked clearly better, for DFT to follow. The path leaves out a move of over 1 Å on the terrace. So a learned potential tried 242 hops, turns and uptakes, in search of a whole route, with any minima that the terrace's symmetry or an exchange of like atoms relates taken as one. DFT sized 1 route, by a few steps of relaxation at new minima, and across the proposed modes of new saddles.", "zero_point_terms": "They are harmonic, from the vibrations of 9 atoms at and around the reacting bonds, with all the others held.", "warnings": "The optimiser's points go through the program's interface for dynamics, which can warn of a trajectory's energy whenever the search jumps to an unrelated structure. A real change of electronic state at a given structure shows against its single point, and is then listed as a doubt."}, "known_errors": ["This sort of step hasn't been checked against measurements. In a related check of 14 measured bonds of H, O, Cl and I atoms to metals, r²SCAN+rVV10 overbound by a mean 12% (28% in the four with a halogen), where RPBE erred by 5%.", "In 25 such steps whose site and path were searched again, from other seeds and harder, the barrier moved by a mean 0.09 eV (16%). It fell by 0.1 to 0.2 eV in four, and rose by 0.1 to 0.5 eV in six. ", "Energies are electronic ones, extrapolated to no smearing, with no zero-point, thermal or entropy terms and no spin–orbit coupling. They hold for this slab and coverage, and the slab's size wasn't varied for this case.", "The adatom stands for one that a step edge, an ion or earlier etching has supplied, and the cost of making it isn't included. Real metals often etch through a thicker reacted layer, or as dimers and trimers, which weren't calculated."], "doubts": ["The leaving molecule has an open shell, for which semilocal DFT without spin–orbit coupling is less sure. That bears only on the energies to the gas."], "reacting_bonds": {"mechanism_searched": "The adatom binds one more Cl, which may also stay bound to the terrace. The path ends at the adsorbed WO₂Cl, if that has a minimum, and the desorption is then given only as an energy.", "bonds_to_form": ["W65–Cl71"], "bonds_free_to_break_or_stay": ["W56–Cl71", "W57–Cl71"]}, "outcome": "Two saddles were found on the path. The step's largest rise is from the surface before the step to the products apart. At the path's end the new ligand is clear of the terrace.", "values": [{"quantity": "barrier", "definition": "The energy of saddle 2 less that of the surface before the step. It's the path's largest rise from a minimum to a later saddle.", "eV": {"r²SCAN+rVV10": 0.73, "rev-vdW-DF2": 0.8, "RPBE": 0.83}, "agreement": "The slab's 2 methods with dispersion span 0.07 eV, or 10% of r²SCAN+rVV10's value.", "zero_point_term_to_add_eV": {"r²SCAN+rVV10": -0.02}}, {"quantity": "reverse barrier", "definition": "The energy of saddle 2 less that of the path's end. It's the largest such rise on the way back from the path's end, from a minimum that has the new bond, and before any clearly lower one that lacks it.", "eV": {"r²SCAN+rVV10": 0.67, "rev-vdW-DF2": 0.55, "RPBE": 0.84}, "agreement": "The slab's 2 methods with dispersion span 0.12 eV, or 18% of r²SCAN+rVV10's value.", "zero_point_term_to_add_eV": {"r²SCAN+rVV10": -0.01}}, {"quantity": "largest rise", "definition": "Each method's own largest rise from one state to a later one, between the reactants and the products, among the states that it calculated. In r²SCAN+rVV10 it's from the surface before the step to the products apart.", "eV": {"r²SCAN+rVV10": 5.37, "rev-vdW-DF2": 5.08, "RPBE": 3.32}, "agreement": "The slab's 2 methods with dispersion span 0.29 eV, or 5% of r²SCAN+rVV10's value.", "zero_point_term_to_add_eV": {"r²SCAN+rVV10": -0.03}}, {"quantity": "reaction energy", "definition": "The energy of the products apart less that of the surface before the step. It's negative where the step releases energy. The surface after is the lowest of 3 relaxed forms.", "eV": {"r²SCAN+rVV10": 5.37, "rev-vdW-DF2": 5.08, "RPBE": 3.32}, "agreement": "The slab's 2 methods with dispersion agree on the sign, and span 0.29 eV, or 5% of r²SCAN+rVV10's value. RPBE, without dispersion, has the same sign as r²SCAN+rVV10.", "zero_point_term_to_add_eV": {"r²SCAN+rVV10": -0.03}}, {"quantity": "reaction energy before anything leaves", "definition": "The energy of the path's end less that of the surface before the step. The path's end may not be the adsorbed product's lowest form.", "eV": {"r²SCAN+rVV10": 0.06, "rev-vdW-DF2": 0.25, "RPBE": 0.0}, "agreement": "The slab's 2 methods with dispersion agree on the sign, and span 0.19 eV.", "zero_point_term_to_add_eV": {"r²SCAN+rVV10": 0.0}}, {"quantity": "desorption energy of what leaves", "definition": "The energy of the products apart less that of the path's end. It includes the surface's relaxation afterwards, and no barrier to it was searched for. The path's end may not be the adsorbed product's lowest form.", "eV": {"r²SCAN+rVV10": 5.31, "rev-vdW-DF2": 4.83, "RPBE": 3.32}, "agreement": "The slab's 2 methods with dispersion agree on the sign, and span 0.48 eV, or 9% of r²SCAN+rVV10's value. RPBE, without dispersion, has the same sign as r²SCAN+rVV10.", "zero_point_term_to_add_eV": {"r²SCAN+rVV10": -0.03}}, {"quantity": "reaction energy to the lowest adsorbed product found", "definition": "The energy of the lowest adsorbed product found, less that of the surface before the step. It came from a later check, which compared the minima that DFT had already met with any new ones that a learned potential proposed and DFT relaxed. No path to it is given. In it the adatom is on 3 terrace atoms, and has O at 1.80 Å (on 1 terrace atom), O at 1.84 Å (on 1 terrace atom) and Cl at 2.28 Å (clear of the terrace).", "eV": {"r²SCAN+rVV10": -0.42, "rev-vdW-DF2": -0.29, "RPBE": -0.6}, "agreement": "The slab's 2 methods with dispersion agree on the sign, and span 0.13 eV, or 31% of r²SCAN+rVV10's value. RPBE, without dispersion, has the same sign as r²SCAN+rVV10."}, {"quantity": "desorption energy from the lowest adsorbed product found", "definition": "The energy of the products apart less that of this adsorbed product. No barrier to it was searched for.", "eV": {"r²SCAN+rVV10": 5.79, "rev-vdW-DF2": 5.38, "RPBE": 3.92}, "agreement": "The slab's 2 methods with dispersion agree on the sign, and span 0.41 eV, or 7% of r²SCAN+rVV10's value. RPBE, without dispersion, has the same sign as r²SCAN+rVV10."}], "rate_constants": {"about": "log₁₀ of rates in s⁻¹ over one saddle at one site, by harmonic transition-state theory. Each takes its method's energies, and r²SCAN+rVV10's quantum vibrations of the atoms that the zero-point terms cover, with those under 50 cm⁻¹ raised to that. The spread is that of the methods with dispersion. It isn't the whole error, since tunnelling, other paths, anharmonic motion and the other atoms' entropy are left out. None is given where a barrier is too low for the theory, or from a molecule that the method binds by under 3kT. They haven't been checked against measurements, and aren't rates of growth or etching.", "tables": [{"of": "From the surface before the step over saddle 2. The products lie above this saddle, so the whole step can be far slower.", "rates": [{"celsius": 25, "log10_per_second": {"r²SCAN+rVV10": 0.7, "rev-vdW-DF2": -0.4, "RPBE": -1.1}, "spread_in_decades": 1.1}, {"celsius": 250, "log10_per_second": {"r²SCAN+rVV10": 6.0, "rev-vdW-DF2": 5.4, "RPBE": 5.0}, "spread_in_decades": 0.6}, {"celsius": 600, "log10_per_second": {"r²SCAN+rVV10": 8.8, "rev-vdW-DF2": 8.4, "RPBE": 8.2}, "spread_in_decades": 0.4}]}, {"of": "Backwards from the path's end over saddle 2.", "rates": [{"celsius": 25, "log10_per_second": {"r²SCAN+rVV10": 1.1, "rev-vdW-DF2": 3.2, "RPBE": -1.7}, "spread_in_decades": 2.1}, {"celsius": 250, "log10_per_second": {"r²SCAN+rVV10": 5.9, "rev-vdW-DF2": 7.1, "RPBE": 4.3}, "spread_in_decades": 1.2}, {"celsius": 600, "log10_per_second": {"r²SCAN+rVV10": 8.5, "rev-vdW-DF2": 9.3, "RPBE": 7.6}, "spread_in_decades": 0.8}]}]}, "notes": ["Where two minima follow each other on the path, the saddle between them wasn't located. They can differ in conformation or in bonding.", "In the surface after the step the other adsorbed Cl atoms are in the lowest arrangement that was relaxed for this record, so the energies to the gas include their rearranging."], "states": {"about": "All of these are r²SCAN+rVV10's, unless a key names another method. An atom's number is its place in the cell, and a bonded neighbour is any atom within about 1.3 times the sum of the covalent radii, which at a saddle can be a mere contact. Energies count from the surface before the step, with any arriving gas far away. An imaginary wavenumber is from DFT's curvature along a direction that the optimiser's model gave, so its size is a lower limit. Atoms' moments are Hirshfeld's. Where a molecule has no bound empty level, its LUMO is a state of its box. A d band's centre is taken from 10 eV below the Fermi level to 5 eV above. The dipole is the whole cell's, and is positive where its positive end is on top.", "in_order": [{"state": "the surface before the step", "is": "a minimum", "energy_eV": 0.0, "lengths_Å": {"W65–Cl71": 4.7, "W56–Cl71": 2.57, "W57–Cl71": 2.68}, "bonded_neighbours_Å": {"W56": "Cl71 2.57, Cl72 2.58, 10 W at 2.72 to 3.15", "W57": "Cl73 2.60, Cl71 2.68, 10 W at 2.65 to 3.24", "W65": "O66 1.91, O67 1.92, W64 2.54, W49 2.54, W52 2.76, W61 2.80", "Cl71": "W53 2.46, W56 2.57, W57 2.68"}, "bader_charges_e": {"W56": 0.32, "W57": 0.24, "W65": 0.95, "Cl71": -0.6}, "work_function_eV": 4.7, "d_band_centres_from_the_fermi_level_eV": {"W56": -0.53, "W57": -0.43, "W65": -0.26}, "dipole_e_Å": 0.23}, {"state": "the path's start", "is": "a minimum", "energy_eV": 0.0, "lengths_Å": {"W65–Cl71": 4.7, "W56–Cl71": 2.57, "W57–Cl71": 2.69}}, {"state": "saddle 1", "is": "a saddle", "energy_eV": 0.27, "lengths_Å": {"W65–Cl71": 4.06, "W56–Cl71": 3.34, "W57–Cl71": 3.47}, "angles_deg": {"W56–Cl71–W65": 85, "W57–Cl71–W65": 129}, "imaginary_wavenumber_per_cm": 51, "bonded_neighbours_Å": {"W56": "Cl72 2.56, 10 W at 2.68 to 3.17", "W57": "Cl73 2.56, 10 W at 2.64 to 3.20", "W65": "O67 1.90, O66 1.91, W49 2.54, W64 2.54, W52 2.77, W61 2.80", "Cl71": "W53 2.34"}, "bader_charges_e": {"W56": 0.23, "W57": 0.16, "W65": 0.98, "Cl71": -0.56}, "work_function_eV": 4.87, "dipole_e_Å": 0.12}, {"state": "intermediate 1", "is": "a minimum", "energy_eV": 0.26, "lengths_Å": {"W65–Cl71": 3.98, "W56–Cl71": 3.61, "W57–Cl71": 3.63}}, {"state": "intermediate 2", "is": "a minimum", "energy_eV": 0.56, "lengths_Å": {"W65–Cl71": 3.96, "W56–Cl71": 3.67, "W57–Cl71": 3.7}, "other_bonds_since_the_reactants": "W55–Cl68, W55–Cl69 and W64–O67 formed"}, {"state": "saddle 2", "is": "a saddle", "energy_eV": 0.73, "lengths_Å": {"W65–Cl71": 3.03, "W56–Cl71": 3.82, "W57–Cl71": 4.29}, "angles_deg": {"W56–Cl71–W65": 95, "W57–Cl71–W65": 132}, "imaginary_wavenumber_per_cm": 96, "bonded_neighbours_Å": {"W56": "Cl72 2.54, 10 W at 2.63 to 3.17", "W57": "Cl73 2.54, 10 W at 2.66 to 3.22", "W65": "O66 1.83, O67 1.94, W49 2.46, W64 2.67, W61 2.77, W52 3.04", "Cl71": "W53 2.49"}, "bader_charges_e": {"W56": 0.17, "W57": 0.15, "W65": 1.11, "Cl71": -0.64}, "work_function_eV": 4.48, "dipole_e_Å": 0.38, "other_bonds_since_the_reactants": "W55–Cl68, W55–Cl69 and W64–O67 formed"}, {"state": "the path's end", "is": "a minimum", "energy_eV": 0.06, "lengths_Å": {"W65–Cl71": 2.27, "W56–Cl71": 5.5, "W57–Cl71": 6.25}, "bonded_neighbours_Å": {"W56": "Cl72 2.53, 10 W at 2.64 to 3.16", "W57": "Cl73 2.54, 10 W at 2.65 to 3.21", "W65": "O66 1.82, O67 1.89, Cl71 2.27, W49 2.48, W61 2.91, W64 3.00, W52 3.09", "Cl71": "W65 2.27"}, "bader_charges_e": {"W56": 0.14, "W57": 0.15, "W65": 1.56, "Cl71": -0.56}, "work_function_eV": 4.57, "dipole_e_Å": 0.32, "other_bonds_since_the_reactants": "W55–Cl68, W55–Cl69 and W64–O67 formed, and W53–Cl71 parted"}, {"state": "the surface after the step", "is": "a minimum", "bonded_neighbours_Å": {"W56": "Cl73 2.49, 10 W at 2.67 to 3.16", "W57": "Cl72 2.58, 10 W at 2.65 to 3.15"}, "bader_charges_e": {"W56": 0.22, "W57": 0.12}, "work_function_eV": 4.41, "dipole_e_Å": 0.43}, {"state": "the leaving gas", "is": "a molecule of WO₂Cl", "lengths_Å": {"W65–Cl71": 2.26}, "bonded_neighbours_Å": {"W65": "O66 1.70, O67 1.70, Cl71 2.26", "Cl71": "W65 2.26"}, "bader_charges_e": {"W65": 2.27, "Cl71": -0.54}, "moments_muB": {"molecule": 1.0, "W65": 0.99}, "homo_lumo_gap_eV": {"r²SCAN+rVV10": 2.53}}]}, "structures": {"about": "Positions in Å of the reacting groups and the atoms that hold them, with the vacuum along +z. The minima and saddles are r²SCAN+rVV10's. The slab is periodic in its plane, so two bonded atoms may be printed a cell apart.", "the path's start": "W49 3.66 5.17 12.56; W52 4.56 2.58 12.85; W53 6.34 5.16 12.61; W56 7.29 2.58 12.71; W57 -1.78 5.08 12.71; W61 0.93 5.15 12.91; W64 1.82 2.57 12.56; W65 2.78 3.84 14.55; O66 1.24 4.93 14.84; O67 4.33 2.74 14.78; Cl71 7.46 4.29 14.62", "saddle 1": "W49 3.67 5.15 12.56; W52 4.55 2.56 12.82; W53 6.39 5.12 12.74; W56 7.28 2.58 12.66; W57 -1.77 5.12 12.64; W61 0.94 5.16 12.92; W64 1.81 2.56 12.56; W65 2.79 3.82 14.54; O66 1.25 4.93 14.83; O67 4.30 2.69 14.77; Cl71 6.69 4.85 15.04", "saddle 2": "W49 3.67 5.21 12.54; W52 4.53 2.56 12.70; W53 6.35 5.12 12.77; W56 7.19 2.61 12.61; W57 -1.81 5.11 12.65; W61 0.92 5.18 12.80; W64 1.81 2.59 12.68; W65 2.79 4.19 14.59; O66 1.21 5.08 14.83; O67 3.41 2.36 14.38; Cl71 5.65 4.98 15.16", "the path's end": "W49 3.69 5.22 12.59; W52 4.50 2.61 12.74; W53 6.38 5.15 12.62; W56 7.20 2.63 12.62; W57 -1.80 5.10 12.65; W61 0.95 5.15 12.80; W64 1.80 2.54 12.62; W65 2.92 4.32 14.77; O66 1.19 4.88 14.81; O67 3.17 2.48 14.42; Cl71 4.18 5.22 16.43"}, "run_times": ["search for an adatom's site with the learned potential PET-MAD and D3(BJ), 2 runs (73 atoms): 456 to 483 s each on 16 vCPUs (AMD EPYC).", "r²SCAN+rVV10 relaxation, with the learned potential PET-MAD choosing the steps, 11 runs (69 to 73 atoms): 112 to 553 s each on 16 vCPUs (AMD EPYC, AMD EPYC 9755, Intel Xeon).", "r²SCAN+rVV10 single point, with a search for lower electronic states, 17 runs (69 to 73 atoms): 589 to 2,526 s each on 16 vCPUs (AMD EPYC, AMD EPYC 9755, Intel Xeon, Intel Xeon 6975P-C).", "r²SCAN+rVV10 relaxations of a molecule in the DFT code, from several shapes and spins (4 atoms): 371 s on 8 vCPUs (AMD EPYC).", "starts for a second search with the learned potential PET-MAD and D3(BJ), 2 runs (73 atoms): 140 to 221 s each on 8 vCPUs (AMD EPYC).", "searches for saddles and their ends with a learned potential, and not DFT, 7 runs (73 atoms): 53 to 87 s each on one shared H100.", "single points on a second search's paths with the learned potential PET-MAD and D3(BJ), 2 runs (73 atoms): 69 to 78 s each on 4 vCPUs (Intel Xeon).", "search for the step's paths with the learned potential PET-MAD and D3(BJ), 2 runs (73 atoms): 913 to 1,382 s each on 16 vCPUs (Intel Xeon).", "r²SCAN+rVV10 search for saddles and their ends in the DFT code, with the learned potential PET-MAD choosing the steps (73 atoms): 5,054 s on 16 vCPUs (AMD EPYC).", "relaxations with the learned potential PET-MAD and D3(BJ) (69 atoms): 231 s on 8 vCPUs (AMD EPYC).", "r²SCAN+rVV10 relaxation of a molecule in the DFT code, with the learned potential PET-MAD choosing the steps, 2 runs (4 atoms): 60 to 61 s each on 8 vCPUs (Intel Xeon).", "r²SCAN+rVV10 single point of a molecule in the DFT code, with a search for lower electronic states, 2 runs (4 atoms): 46 to 47 s each on 8 vCPUs (Intel Xeon).", "rev-vdW-DF2 single point of a molecule in the DFT code, with a search for lower electronic states (4 atoms): 68 s on 8 vCPUs (Intel Xeon).", "RPBE single point of a molecule in the DFT code, with a search for lower electronic states (4 atoms): 38 s on 8 vCPUs (Intel Xeon).", "rev-vdW-DF2 single point, with a search for lower electronic states, 2 runs (73 atoms): 410 to 710 s each on 16 vCPUs (AMD EPYC 9755, Intel Xeon).", "RPBE single point, with a search for lower electronic states, 2 runs (73 atoms): 551 to 596 s each on 16 vCPUs (AMD EPYC 9755).", "rev-vdW-DF2 single points on 4 structures in the DFT code, with a search for lower electronic states (73 atoms): 1,751 s on 16 vCPUs (AMD EPYC).", "RPBE single points on 4 structures in the DFT code, with a search for lower electronic states (73 atoms): 2,103 s on 16 vCPUs (AMD EPYC).", "r²SCAN+rVV10 force constants by finite differences in the DFT code, 5 runs (69 to 73 atoms): 730 to 8,565 s each on 16 vCPUs (AMD EPYC, Intel Xeon).", "r²SCAN+rVV10 force constants by finite differences in the DFT code (4 atoms): 361 s on 8 vCPUs (Intel Xeon).", "search for paths from an adatom's other sides with the learned potential PET-MAD and D3(BJ) (73 atoms): 1,029 s on 16 vCPUs (AMD EPYC).", "relaxations with a learned potential, and not DFT (73 atoms): 1 s on one shared H100.", "r²SCAN+rVV10 rough relaxation of a proposed saddle across its mode in the DFT code, with the learned potential PET-MAD choosing the steps, 3 runs (73 atoms): 83 to 174 s each on 16 vCPUs (AMD EPYC, Intel Xeon).", "r²SCAN+rVV10 rough relaxation of a proposed minimum in the DFT code, with the learned potential PET-MAD choosing the steps, 2 runs (73 atoms): 177 to 209 s each on 16 vCPUs (AMD EPYC 9755, Intel Xeon)."]}